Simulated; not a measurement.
{"formula": "AmS3", "space_group": "P2_1/m", "property": "band gap", "method": {"name": "HSE06, without phonons or spin–orbit coupling", "program": "dft", "known_error": "In our tests HSE06 left no gap in two magnets that are measured to have one of about 1 eV or more."}, "notes": ["The calculation keeps the crystal's symmetry, so it could miss a gap that needs orbitals or charges to order, or atoms to pair.", "The remaining notes are on the crystal's structure and ground state.", "Nearly all the compounds of Am from which the hull is built are copies of like elements' compounds, so a missing competing phase is likelier than usual.", "A partly filled 5f shell has several states in r²SCAN, and a calculation can end in one that is up to 0.1 eV per atom above the lowest, with another gap and another ranking of the magnetic orders. In our tests against measurement, r²SCAN bound trivalent americium too weakly, by about 0.8 eV for each Am atom, and tetravalent by 0.4. So it can make americium divalent where it really isn't.", "The ground state's moments on americium are the spins alone, without the orbital moments that spin–orbit coupling brings. In trivalent americium, the usual kind, the orbital moment cancels the spin, so americium may really have no moment.", "r²SCAN puts the filled 5f levels of americium too high and the empty ones too low, which can close a gap.", "r²SCAN+rVV10 can give a metal moments that are too large, or that the real one lacks, and can choose the wrong order."], "caution": "The crystal's structure or ground state is in some doubt; see the notes after the results.", "values": {"band_gap_eV": 0.0}, "structure": {"cell": {"a": 5.395, "b": 4.024, "c": 9.077, "beta": 107.01}, "sites": [["Am", "2e", 0.1801, 0.25, 0.358], ["S", "2e", 0.1056, 0.25, 0.8415], ["S", "2e", 0.733, 0.25, 0.8427], ["S", "2e", 0.7099, 0.25, 0.4187]], "relaxed_in": "r²SCAN+rVV10", "starting_structure": "a guess, made by putting other elements into another crystal's structure, with its cell estimated from like compounds, by learned potentials and a fit to DFT's volumes"}, "ground_state": {"method": "r²SCAN+rVV10", "program": "dft", "energy_above_hull_meV_per_atom": 74, "band_gap_eV": 0.0, "band_gap_with_spin_orbit_eV": 0.0, "magnetic_order": "antiferromagnetic"}, "notes_on_the_results": {"notes": ["The remaining notes are on the crystal's structure and ground state.", "The crystal's relaxation moved far from the starting structure.", "The crystal's structure is within 0.1 Å of space group Cmcm.", "Spin–orbit coupling takes the ground state's density of states at the Fermi level from 0.30 to 0.39 per eV per atom."]}, "run_times": {"this_property": ["HSE06 single point with band energies, 3 runs (16 atoms, 50 k-points, bands at 8 k-points, spin-polarised): 8.9 to 16 min each on 32 vCPUs (Intel Xeon), summing to 35 min.", "PBEsol+U single point, 3 runs (16 atoms, 12 k-points, spin-polarised): 11 to 17 s each on 4 vCPUs (Intel Xeon), summing to 42 s.", "PBEsol+U search for the lowest filling of the orbitals (16 atoms, 12 k-points, spin-polarised, light settings): 1.9 min on 4 vCPUs (Intel Xeon).", "HSE06 single point with band energies, with its SCF unconverged, 2 runs (16 atoms, 50 k-points, bands at 8 k-points, spin-polarised): 5.2 to 10 min each on 32 vCPUs (Intel Xeon).", "Together these used 27 vCPU-hours."]}}